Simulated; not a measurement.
{"formula": "BaMnF6", "space_group": "R-3", "property": "band gap", "method": {"name": "HSE06, without phonons or spin–orbit coupling", "program": "dft", "known_error": "In our tests on 44 magnetic insulators of 3d metals, HSE06 missed the measured gap, mostly an edge of absorption, by 0.7 eV on average, and was usually too wide."}, "notes": ["The least direct gap is taken within one spin.", "Excitations within a partly filled d shell can absorb light far below this gap.", "Coordinates of k are in the reciprocal axes of the conventional cell.", "The remaining notes are on the crystal's structure and ground state.", "r²SCAN+U can choose the wrong magnetic order, or give one to a crystal that really has none."], "caution": "The crystal's structure or ground state is in some doubt; see the notes after the results.", "values": {"band_gap_eV": 5.54, "gap_type": "indirect", "valence_top_at": "zone-boundary point k = (0.5, 0, 0.5)", "conduction_bottom_at": "zone-boundary point k = (0, 0.5, 1)", "least_direct_gap_eV": 5.61, "least_direct_gap_at": "zone-boundary point k = (0, 0.5, 1)", "sizes_of_the_largest_moments_within_atomic_spheres_μB": {"Mn": 2.53}}, "structure": {"cell": {"a": 5.276, "c": 14.622}, "sites": [["Ba", "3a", 0, 0, 0], ["Mn", "3b", 0, 0, 0.5], ["F", "18f", 0.0196, 0.4491, 0.0947]], "relaxed_in": "r²SCAN+U (U = 1.7 eV on Mn)", "starting_structure": "a calculated one from the Alexandria database"}, "ground_state": {"method": "r²SCAN+U", "program": "dft", "energy_above_hull_meV_per_atom": 50, "band_gap_eV": 3.91, "magnetic_order": "ferromagnetic", "kind_of_order_is_decided_in_this_method": false}, "notes_on_the_results": {"notes": ["Both edges belong to the majority spin.", "The remaining notes are on the crystal's structure and ground state.", "The crystal lies 50 meV per atom above another structure of this formula, one built by analogy with a form of BaCrF₆, in space group R-3m.", "The magnetic order is undecided, since the lowest states are too close to rank with confidence.", "The gap depends on the order: in r²SCAN+U and on the same k-points, another state, with opposed spins and no net moment, has a gap that is 0.12 eV wider."]}, "run_times": {"this_property": ["HSE06 single point with band energies (8 atoms, 50 k-points, bands at 3 k-points, spin-polarised): 16 s on 16 vCPUs (AMD EPYC)."]}}